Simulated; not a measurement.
{"formula": "Ti6CuSn2", "space_group": "P-62m", "property": "electric field gradients and quadrupole couplings", "method": {"name": "r²SCAN", "program": "dft", "known_error": "In our tests on 74 crystals, none a known magnet or with a U, 83 quadrupole couplings lay typically 10% from the measured ones, but small ones can be far off, and in four salts with nearly degenerate d orbitals Fe's Mössbauer splittings were mostly 1.6 to 3 times too large."}, "notes": ["The gradients are for atoms at rest. Vzz is the tensor's principal value of largest size. A coupling is the size of eQVzz/h, for the isotope's tabulated quadrupole moment Q (Stone, IAEA, INDC(NDS)-0833, 2021). A site's number counts its element's sites in the structure's order.", "Spin–orbit coupling is left out, which can move the gradients at and beside Sn. In our tests it moved some heavy elements' by next to nothing, and Bi's in Bi₂Se₃ by over half.", "The gradients are those of the magnetic state, whose order, uneven filling of the orbitals or slight distortion can give a site a gradient or an asymmetry that the structure's symmetry forbids. Where it makes a site's atoms differ, the largest is given. An NQR line leaves out the hyperfine field of that order, which would split it.", "The remaining notes are on the crystal's structure and ground state.", "r²SCAN can give a metal moments that are too large, or that the real one lacks, and can choose the wrong order."], "caution": "Some of these results are doubtful; see the notes after them.", "values": {"sites": {"Ti1": {"Vzz_1e21_V_per_m2": 2.68, "asymmetry": 0.27, "isotope": "49Ti", "quadrupole_coupling_size_MHz": 16.0, "highest_NQR_line_MHz": 3.4}, "Ti2": {"Vzz_1e21_V_per_m2": -0.69, "asymmetry": 0.5, "isotope": "49Ti", "quadrupole_coupling_size_MHz": 4.11, "highest_NQR_line_MHz": 0.858}, "Cu": {"Vzz_1e21_V_per_m2": 4.25, "asymmetry": 0.0, "Vzz_axis": "along c", "isotope": "63Cu", "quadrupole_coupling_size_MHz": 22.6, "highest_NQR_line_MHz": 11.3}, "Sn": {"Vzz_1e21_V_per_m2": 16.7, "asymmetry": 0.0}}}, "structure": {"cell": {"a": 7.412, "c": 3.378}, "sites": [["Ti", "3f", 0.3824, 0, 0], ["Ti", "3g", 0.7511, 0, 0.5], ["Cu", "1a", 0, 0, 0], ["Sn", "2d", "1/3", "2/3", 0.5]], "relaxed_in": "r²SCAN", "starting_structure": "a calculated one from the Alexandria database"}, "ground_state": {"method": "r²SCAN", "program": "dft", "energy_above_hull_meV_per_atom": 73, "magnetic_order": "antiferromagnetic"}, "notes_on_the_results": {"notes": ["By Löwdin's projections, Cu's d orbitals hold 9.56 electrons, and dxy + dx²−y² − (dxz + dyz)/2 − dz² is +0.01, with z along the axis of Vzz. These counts move charge from anions to cations, so they compare only between sites with like neighbours, and to about 0.03 electron. A positive imbalance makes Vzz more positive, but uneven p orbitals, which aren't counted, often outweigh it.", "At Ti1, Ti2 and Sn, a coarser mesh of k-points may change the gradient by up to a quarter, or by 0.04 × 10²¹ V/m² where it is small.", "The remaining notes are on the crystal's structure and ground state.", "In its magnetic order, a distortion shifts atoms by up to 0.03 Å, which is averaged out in the structure that is given."]}, "run_times": {"this_property": ["r²SCAN single point with electric field gradients, 2 runs (18 atoms, spin-polarised): 53 s (324 k-points) and 2.9 min (768 k-points) on 16 vCPUs.", "r²SCAN single point (18 atoms, 392 k-points, spin-polarised): 72 s on 16 vCPUs (AMD EPYC).", "Together these used 79 vCPU-minutes."]}}